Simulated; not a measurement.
{"formula": "Au3In", "space_group": "Pmmn", "property": "phonon spectrum", "method": {"name": "harmonic phonons by finite displacements in r²SCAN", "program": "The DFT code for the forces and phonopy 4.13 for the interpolation, with our own scripts for the force constants and sums", "known_error": "In our tests on crystals that r²SCAN makes metals without moments, the entropy at 298 K was typically 2% from the measured one and at worst 13% too low (13 crystals), the highest optical frequency at Γ, without any longitudinal shift, typically 4% and at worst 14% (14), and the zone's boundary wasn't tested."}, "notes": ["The force constants are from frozen waves at 8 distinct wavevectors, on a superlattice that is at least 9 Å across.", "The electrons are smeared by 0.15 eV, which weakens any anomaly that comes from the Fermi surface.", "On a superlattice under 10 Å across the displacements may be off by 5% or more, since it has few of the long waves on which they rest.", "The sums over the modes are given whether or not the crystal survives to each temperature, and leave out anharmonicity, thermal expansion and the electrons' part.", "The k-points can move a metal's low modes far: in our tests a denser mesh raised one by half in one metal, and made a large imaginary one real in another.", "An instability that the Fermi surface causes between the calculated wavevectors could be missed, as could a weak one to a uniform strain.", "The Debye temperature is that of a Debye spectrum with the same mean frequency, and can lie far from the usual one, which rests on the sound waves.", "The dispersion's lines are in the reciprocal axes of the conventional cell, and run from Γ up to the wave that doubles the primitive cell. A point with * is interpolated, which is least sure for the lowest branches, and can make a real mode imaginary. On a superlattice under 10 Å across, a low mode with * can be off by half or more, as one was in our test of HfVGe.", "Wavevectors q are in the reciprocal axes of the conventional cell.", "The values leave out spin–orbit coupling."], "caution": "The crystal's structure or ground state is in some doubt; see the notes after the results.", "values": {"has_imaginary_modes": false, "highest_frequency_cm-1": 149, "optical_frequencies_at_gamma_cm-1": [43, 45, 47, 50, 54, 55, 65, 66, 74, 75, 84, 85, 90, 94, 99, 106, 114, 122, 122, 129, 149], "frequencies_at_zone_boundary_cm-1": {"q = (0, 1/2, 0)": [25, 25, 30, 30, 54, 54, 57, 57, 64, 64, 67, 67, 73, 73, 87, 87, 93, 93, 106, 106, 118, 118, 137, 137], "q = (0, 1/2, 1/2)": [28, 28, 34, 34, 37, 37, 50, 50, 54, 54, 65, 65, 87, 87, 91, 91, 106, 106, 110, 110, 118, 118, 131, 131], "q = (1/2, 1/2, 0)": [28, 28, 34, 34, 34, 34, 48, 48, 50, 50, 57, 57, 79, 79, 89, 89, 97, 97, 121, 121, 122, 122, 134, 134], "q = (0, 0, 1/2)": [29, 31, 32, 39, 40, 47, 51, 55, 61, 65, 66, 66, 70, 77, 91, 92, 95, 102, 112, 114, 124, 131, 131, 137], "q = (1/2, 1/2, 1/2)": [30, 30, 36, 36, 42, 42, 46, 46, 52, 52, 58, 58, 60, 60, 72, 72, 109, 109, 122, 122, 124, 124, 138, 138], "q = (1/2, 0, 1/2)": [32, 32, 36, 36, 37, 37, 45, 45, 50, 50, 62, 62, 63, 63, 70, 70, 105, 105, 126, 126, 132, 132, 139, 139], "q = (1/2, 0, 0)": [34, 34, 36, 36, 37, 37, 48, 48, 56, 56, 64, 64, 71, 71, 80, 80, 97, 97, 124, 124, 125, 125, 139, 139]}, "dispersion_cm-1": {"(ζ, 0, 0)": {"ζ = 0": [0, 0, 0, 43, 45, 47, 50, 54, 55, 65, 66, 74, 75, 84, 85, 90, 94, 99, 106, 114, 122, 122, 129, 149], "ζ = 1/8*": [11, 11, 27, 42, 43, 46, 50, 52, 55, 63, 66, 70, 75, 79, 87, 88, 90, 100, 112, 116, 121, 122, 132, 147], "ζ = 1/4*": [20, 21, 34, 42, 46, 47, 48, 51, 55, 59, 64, 67, 69, 76, 77, 86, 89, 104, 118, 121, 122, 123, 136, 142], "ζ = 3/8*": [29, 30, 30, 40, 43, 43, 43, 55, 56, 58, 62, 66, 71, 73, 74, 85, 85, 105, 123, 123, 124, 124, 138, 139], "ζ = 1/2": [34, 34, 36, 36, 37, 37, 48, 48, 56, 56, 64, 64, 71, 71, 80, 80, 97, 97, 124, 124, 125, 125, 139, 139]}, "(0, ζ, 0)": {"ζ = 0": [0, 0, 0, 43, 45, 47, 50, 54, 55, 65, 66, 74, 75, 84, 85, 90, 94, 99, 106, 114, 122, 122, 129, 149], "ζ = 1/8*": [7, 8, 19, 42, 43, 45, 52, 55, 57, 65, 68, 71, 76, 82, 87, 88, 95, 97, 106, 113, 121, 123, 128, 148], "ζ = 1/4*": [13, 16, 36, 38, 40, 45, 53, 58, 61, 66, 66, 71, 77, 78, 86, 88, 94, 96, 105, 110, 119, 125, 127, 146], "ζ = 3/8*": [19, 23, 31, 35, 49, 50, 56, 58, 63, 63, 65, 71, 73, 80, 83, 88, 91, 97, 105, 108, 117, 121, 132, 142], "ζ = 1/2": [25, 25, 30, 30, 54, 54, 57, 57, 64, 64, 67, 67, 73, 73, 87, 87, 93, 93, 106, 106, 118, 118, 137, 137]}, "(0, 0, ζ)": {"ζ = 0": [0, 0, 0, 43, 45, 47, 50, 54, 55, 65, 66, 74, 75, 84, 85, 90, 94, 99, 106, 114, 122, 122, 129, 149], "ζ = 1/8*": [8, 9, 23, 42, 44, 48, 50, 55, 55, 63, 65, 71, 74, 81, 90, 91, 94, 101, 107, 114, 122, 124, 127, 148], "ζ = 1/4*": [16, 17, 40, 42, 43, 50, 51, 51, 55, 60, 65, 67, 71, 76, 93, 95, 97, 100, 109, 117, 122, 124, 127, 145], "ζ = 3/8*": [23, 26, 36, 41, 44, 48, 52, 54, 59, 60, 66, 68, 71, 72, 92, 93, 99, 101, 111, 116, 123, 128, 130, 141], "ζ = 1/2": [29, 31, 32, 39, 40, 47, 51, 55, 61, 65, 66, 66, 70, 77, 91, 92, 95, 102, 112, 114, 124, 131, 131, 137]}}, "density_of_states": {"bin_width_cm-1": 10, "percent_of_modes": [0, 2, 6, 10, 11, 12, 11, 8, 6, 6, 5, 5, 10, 7, 1]}, "mean_frequency_cm-1": 75, "mean_frequency_by_element_cm-1": {"Au": 67, "In": 102}, "debye_temperature_of_the_mean_frequency_K": 145, "widest_gap_cm-1": 0, "zero_point_energy_meV_per_atom": 14.0, "vibrational_free_energy_meV_per_atom": {"50 K": 11, "100 K": 0, "200 K": -38, "298 K": -88, "600 K": -286, "1000 K": -608}, "vibrational_entropy_J_per_K_mol_atoms": {"50 K": 13.8, "100 K": 27.6, "200 K": 43.9, "298 K": 53.6, "600 K": 71.0, "1000 K": 83.7}, "isochoric_heat_capacity_J_per_K_mol_atoms": {"50 K": 16.9, "100 K": 22.3, "200 K": 24.2, "298 K": 24.6, "600 K": 24.9, "1000 K": 24.9}, "isochoric_specific_heat_at_298_K_J_per_g_K": 0.139, "mean_on_site_force_constant_N_per_m": {"Au": 63, "In": 78}, "rms_displacement_along_one_axis_at_298_K_Å": {"Au": 0.145, "In": 0.125}, "rms_displacement_along_one_axis_at_0_K_Å": {"Au": 0.041, "In": 0.042}, "rms_displacement_by_axis_at_298_K_Å": {"Au": {"a": 0.135, "b": 0.153, "c": 0.146}, "In": {"a": 0.114, "b": 0.126, "c": 0.134}}}, "structure": {"origin_choice": 2, "cell": {"a": 4.745, "b": 6.01, "c": 5.157}, "sites": [["Au", "2a", 0.25, 0.25, 0.1612], ["Au", "4e", 0.25, 0.0016, 0.6651], ["In", "2b", 0.25, 0.75, 0.1707]], "relaxed_in": "r²SCAN", "starting_structure": "a measured one from the Crystallography Open Database"}, "ground_state": {"method": "r²SCAN", "program": "dft", "energy_above_hull_meV_per_atom": 1, "magnetic_order": "none"}, "notes_on_the_results": {"notes": ["The zone's boundary is listed only where a wave doubles the cell. The softest mode there has 88% of its kinetic energy on Au and 12% on In, and moves the atoms mostly along c. Au moves furthest.", "The spectrum has no gap wider than 6 cm⁻¹.", "The remaining notes are on the crystal's structure and ground state.", "Learned potentials relaxed some other structures of this formula and put them higher, and DFT didn't calculate them, so one may still be lower."]}, "run_times": {"this_property": ["r²SCAN single point (8 atoms, 576 k-points): 29 s on 4 vCPUs (AMD EPYC).", "r²SCAN single point, 34 runs: from 20 s (8 atoms, 576 k-points) to 60 s (16 atoms, 288 k-points) on 16 vCPUs (AMD EPYC), summing to 26 min.", "phonopy, phonon spectrum and thermal properties from given force constants (8 atoms): 1 s on 4 vCPUs (AMD EPYC).", "phonopy, phonon density of states from given force constants (8 atoms): 1 s on 4 vCPUs (AMD EPYC).", "phonopy, phonon dispersion from given force constants (8 atoms): 1 s on 4 vCPUs (AMD EPYC).", "Together these used 6.8 vCPU-hours."]}}